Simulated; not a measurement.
{"formula": "CsMnF3", "space_group": "Pm-3m", "property": "effective masses", "method": {"name": "r²SCAN+U without spin–orbit coupling or phonons, as the bare bands' conductivity masses, averaged over each edge's carriers at 300 K", "program": "The DFT code and BoltzTraP2 26.3.1"}, "notes": ["The distance to the next band is the least at one k-point, among the states within 0.1 eV of the edge.", "The moments are held in their order, which a real crystal may have lost at 300 K. Another order, even of nearly the same energy, can halve or double a heavy mass.", "These masses can depend strongly on the U, and with the same U two codes differed by a quarter in one of our tests. Real carriers in such a crystal may hop as small polarons, which are left out.", "The remaining notes are on the crystal's structure and ground state.", "In our tests on five chlorides and bromides, the gap in r²SCAN with a U was up to 1.5 eV too narrow. We have tested no fluoride, whose gap may be several eV too narrow.", "r²SCAN+U can choose the wrong magnetic order, or give one to a crystal that really has none."], "caution": "Some of these results are doubtful; see the notes after them.", "structure": {"cell": {"a": 4.333}, "sites": [["Cs", "1a", 0, 0, 0], ["Mn", "1b", 0.5, 0.5, 0.5], ["F", "3c", 0, 0.5, 0.5]], "relaxed_in": "r²SCAN+U (U = 1.7 eV on Mn)", "starting_structure": "a calculated one from the Materials Cloud three-dimensional crystals database, as copied in the data set Massive Atomic Diversity"}, "values": {"electron_mass_mₑ": 0.46, "electron_density_of_states_mass_mₑ": 0.45, "effective_density_of_conduction_states_at_300_K_per_cm3": 7.7e+18, "distance_to_the_next_conduction_band_of_its_spin_eV": 0.78, "hole_mass_mₑ": 15, "hole_density_of_states_mass_mₑ": 38, "effective_density_of_valence_states_at_300_K_per_cm3": 6e+21, "distance_to_the_next_valence_band_of_its_spin_eV": 0.0}, "ground_state": {"method": "r²SCAN+U", "program": "dft", "energy_above_hull_meV_per_atom": 0, "magnetic_order": "antiferromagnetic"}, "notes_on_the_results": {"notes": ["Two bands of one spin meet at the valence top.", "The magnetic cell is twice as large as the crystal's primitive cell. That folds the bands, so the next band can be the same one, brought from another wavevector."], "on_the_method": {"known_error": "We have no test on magnets or on bands as narrow as its holes', whose masses depend strongly on the functional and the U, and whose real carriers often hop as small polarons."}}, "run_times": {"this_property": ["r²SCAN+U single point with band energies, 4 runs (10 atoms, 6×6×6 k-mesh, spin-polarised): from 4 s (bands at 2 k-points) to 12 s (bands at 43 k-points) on 4 vCPUs, summing to 29 s.", "r²SCAN+U single point with band energies, 3 runs (10 atoms, 6×6×6 k-mesh, spin-polarised): from 10 s (bands at 120 k-points) to 18 s (bands at 320 k-points) on 16 vCPUs (AMD EPYC), summing to 40 s.", "BoltzTraP2, band interpolation and Boltzmann transport (10 atoms, 6 bands, 145 irreducible k-points): 12 s on 4 vCPUs (AMD EPYC).", "Together these used 13 vCPU-minutes."]}}